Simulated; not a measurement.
{"formula": "Sc4SiTe2Se", "space_group": "P2/m", "property": "orbital make-up of the electronic states", "method": {"name": "r²SCAN, with Löwdin's projections of the states", "program": "our DFT code", "known_error": "In our tests on 61 crystals, our DFT code and VASP agreed within 0.05 eV on a centre and 1 point on a share nine times in ten, but another choice of orbitals often changes a share by 10 to 60% of itself, and typically moves a centre by 0.1 eV, or by 0.3 for an early metal's d and 0.7 for a metal's p."}, "notes": ["Our DFT code projects the states on free atoms' orbitals, made orthogonal by Löwdin's method, and our own script averages over energy, so counts and shares are approximate.", "A shell's centre is the mean energy of the middle 80% of its filled states, over all its element's atoms, and its marks are the means around their 10% and 90% points. Its count includes its share of the bonds, so a formally empty shell has one too.", "Energies are from the Fermi level, and states are counted down to −17 eV. A shell may have gaps between its marks, so its centre is a mean and needn't be a level. Weight in a distant band can pull a mark far out, and the centre too.", "Densities of states are of both spins, and are converged to about 5%, except beside narrow peaks and in dips. Those at the Fermi level are averaged over about 0.1 eV, so beside a steep edge they take in its tail.", "The rest of the states lies in shells that aren't named, such as most elements' outer s, or in no orbital, as between the atoms. Most metals' empty p shells aren't projected on, so their neighbours' counts and shares take in part of that weight.", "The d shell of Sc is wide enough to take in part of the neighbours' states, so its weight in the filled states and at the Fermi level can be too high.", "These states are calculated without spin–orbit coupling, which would split Se 4p and Te 5p."], "values": {"filled_shells": {"Sc 3d": {"electrons_per_atom": 1.9, "centre_eV": -2.74, "lower_mark_eV": -7.1, "upper_mark_eV": -0.3}, "Si 3p": {"electrons_per_atom": 3.4, "centre_eV": -2.26, "lower_mark_eV": -4.3, "upper_mark_eV": -1.5}, "Te 5s": {"electrons_per_atom": 1.7, "centre_eV": -12.37, "lower_mark_eV": -12.9, "upper_mark_eV": -11.3}, "Te 5p": {"electrons_per_atom": 4.7, "centre_eV": -3.97, "lower_mark_eV": -5.6, "upper_mark_eV": -2.4}, "Se 4p": {"electrons_per_atom": 4.8, "centre_eV": -5.0, "lower_mark_eV": -5.9, "upper_mark_eV": -3.6}}, "states_at_the_fermi_level_per_eV_per_atom": 0.47, "mean_states_per_eV_per_atom_in_ranges_from_the_fermi_level": {"−1.5 to 0 eV": 0.22, "−0.3 to 0 eV": 0.43, "0 to 0.3 eV": 0.48, "0 to 1.5 eV": 0.92}, "shares_at_the_fermi_level_percent": {"Sc 3d": 86, "Te 5p": 4, "Si 3p": 2, "Se 4p": 1, "the rest": 6}, "states_at_the_fermi_level_per_eV_per_atom_of_its_element": {"Sc 3d": 0.8, "Si 3p": 0.074, "Te 5s": 0.003, "Te 5p": 0.079, "Se 4p": 0.043}}, "structure": {"cell": {"a": 6.919, "b": 3.982, "c": 7.053, "beta": 108.96}, "sites": [["Sc", "2m", 0.2485, 0, 0.7843], ["Sc", "2n", 0.2281, 0.5, 0.2146], ["Si", "1a", 0, 0, 0], ["Te", "1f", 0, 0.5, 0.5], ["Te", "1g", 0.5, 0, 0.5], ["Se", "1e", 0.5, 0.5, 0]], "relaxed_in": "r²SCAN", "starting_structure": "a calculated one from the Alexandria database"}, "ground_state": {"method": "r²SCAN", "program": "our DFT code", "energy_above_hull_meV_per_atom": 5, "magnetic_order": "none"}, "notes_on_the_results": {"notes": ["Within 1.5 eV of the Fermi level the density of states, per eV and atom and averaged over about 0.1 eV, is highest (2.12) at the upper end of that range. Within 1.5 eV of the Fermi level it is lowest (0.079) at −0.95 eV."]}, "run_times": {"this_property": ["Our DFT code, r²SCAN single point with density of states (8 atoms, 324 k-points, 1,700-point k-mesh for the density of states): 43 s on 16 vCPUs (AMD EPYC)."]}}